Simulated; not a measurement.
{"formula": "Cs2Ge2Se5", "space_group": "C2/c", "property": "spin–orbit splittings at the band edges", "method": {"name": "r²SCAN with spin–orbit coupling", "program": "dft", "known_error": "In our tests on 11 semiconductors with no atom heavier than tellurium, r²SCAN's split-off energies were typically 5% under the measured ones (in Carrier and Wei, arXiv:cond-mat/0403409), while its gaps are usually too narrow, and its spin splittings have had only one test against measurement (Sakano et al., arXiv:1205.3005)."}, "notes": ["The bands, and so the gap, were made self-consistent with spin–orbit coupling, with no atom moved.", "The crystal has an inversion, which with time reversal keeps every level twofold, so no band's spins are split.", "Coordinates of k are in the reciprocal axes of the conventional cell.", "The remaining notes are on the crystal's structure and ground state.", "The gap in r²SCAN+rVV10 is typically 20 to 30% too narrow, by our tests."], "values": {"r²SCAN_gap_without_the_coupling_eV": 2.13, "r²SCAN_gap_with_the_coupling_eV": 2.11, "valence_top_at": "near k = (0.08, 0, −0.46)", "conduction_bottom_at": "Γ", "valence_spin_splitting_meV": 0, "valence_spin_splitting_coefficient_α_eV_Å": 0, "conduction_spin_splitting_meV": 0, "conduction_spin_splitting_coefficient_α_eV_Å": 0}, "structure": {"cell": {"a": 16.296, "b": 16.477, "c": 9.784, "beta": 107.92}, "sites": [["Cs", "8f", 0.1342, 0.0703, 0.1366], ["Cs", "8f", 0.1528, 0.364, 0.3851], ["Ge", "8f", 0.0658, 0.2034, 0.6218], ["Ge", "8f", 0.108, 0.3701, 0.9046], ["Se", "4e", 0, 0.5451, 0.25], ["Se", "4e", 0, 0.8861, 0.25], ["Se", "8f", 0.0444, 0.2828, 0.0384], ["Se", "8f", 0.1157, 0.1282, 0.4705], ["Se", "8f", 0.177, 0.284, 0.7746], ["Se", "8f", 0.2105, 0.4442, 0.0642]], "relaxed_in": "r²SCAN+rVV10", "starting_structure": "a calculated one from the Open Quantum Materials Database"}, "ground_state": {"method": "r²SCAN+rVV10", "program": "dft", "energy_above_hull_meV_per_atom": 0, "magnetic_order": "none"}, "notes_on_the_results": {"notes": ["Without the coupling, neither edge is a threefold level that lies clear of the other bands, so no split-off energy is given."]}, "run_times": {"this_property": ["r²SCAN single point, 2 runs (36 atoms): 8 s (12 k-points) and 15 s (36 k-points) on 16 vCPUs (AMD EPYC).", "r²SCAN single point with band energies, 3 runs (36 atoms, 12 k-points): from 23 s (bands at 10 k-points) to 40 s (bands at 50 k-points) on 16 vCPUs (AMD EPYC), summing to 87 s.", "r²SCAN+SOC single point with band energies (36 atoms, 12 k-points, with a search for the band edges over many further k-points): 52 s on 16 vCPUs (AMD EPYC).", "Together these used 43 vCPU-minutes."]}}